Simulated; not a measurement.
{"material": "I4/mcm Co₂B(110) on P4/mmm MnPd(110)", "family": "joints between two conductors", "design": {"substrate": "MnPd", "film": "Co2B", "fit": 1}, "method": "One abrupt interface between two stoichiometric slabs in vacuum, at 0 K, with the film strained to the substrate. Indices are on the axes of each space group's standard setting. Each crystal was relaxed beforehand in r²SCAN+rVV10 in VASP. The learned potential PET-MAD ranked its faces and endings, and with D3 chose the arrangement, and but for magnetic metals and some other magnets set the film's thinning and inner displacements and each slab's far face, which DFT holds as they are. r²SCAN+rVV10 in our DFT code (PAW, 480 eV, dipole correction) relaxed up to 6 Å on each side of the interface, and the same atoms of each slab alone, for up to three pairs of endings. The values are those of the pair with the highest work of separation less the cost of its two cuts, which is the potential's less what the bare slabs gain in DFT.", "check_against_measurements": {"summary": "The works were compared with published values for 30 pairs. The 6 pairs of solid elements, whose values rest on estimated surface energies, were 0.27 J/m² off (root mean square), but the 24 of a metal on a carbide, nitride or boride, mostly measured as liquid drops and then raised by 28% (the median by which the solid metals' calculated surface energies exceed their liquids' measured surface tensions), were 1.3 J/m² too high on average, and their differences hardly beat predicting none (1.15 against 1.26 J/m²). The work functions of 41 faces, nearly all of elements, were 0.31 eV off, and 0.11 eV too low on average. Works between other compounds, and the distance, are unchecked. About a fifth of the library was added after this comparison: most of its magnets, ordered alloys and semimetals, every crystal of over 24 atoms, and those with Pr, Nd or a noble gas.", "properties": {"work of separation": {"bar": "missed, with an error in a change of 1.18 J/m², against a bar of 0.45 and 1.44 for predicting no change", "least_change_taken_as_resolved": "1.45 J/m²"}, "contact potential": {"bar": "missed, with an error in a change of 0.41 eV, against a bar of 0.30 and 0.82 for predicting no change", "least_change_taken_as_resolved": "0.45 eV"}}}, "warnings": ["r²SCAN often makes a magnetic metal's moments too large, as it may MnPd's.", "Only one relative direction of the two magnets' spins was tried.", "Nothing tests how far the two crystals would react in time, or whether this interface could be grown. Other faces, endings or oxygen contents can give very different values."], "substrate": {"formula": "MnPd", "space_group": "P4/mmm", "lattice_lengths_A": [2.842, 2.842, 3.6], "face": "(110)", "cells_in_the_ending": 1, "outer_planes_before_relaxing": "MnPd, MnPd at 2.0 Å", "on_the_relaxed_bare_face": "each element's outermost atom lies at a depth of 0.0 Å for Mn and 0.1 Å for Pd", "bare_work_function_eV": 4.22}, "film": {"formula": "Co2B", "space_group": "I4/mcm", "lattice_lengths_A": [4.914, 4.914, 4.244], "face": "(110)", "cells_in_the_ending": 1, "outer_planes_before_relaxing": "Co₂, Co at 1.2 Å, B₂ at 1.7 Å, Co at 2.3 Å", "on_the_relaxed_bare_face": "each element's outermost atom lies at a depth of 0.0 Å for Co and 1.7 Å for B", "note": "The lattice lengths are the unstrained crystal's, and the bare levels the strained film's.", "bare_work_function_eV": 5.03}, "fit": "2 cells of Co₂B(110) on 2 of MnPd(110), with [1-1-1] along [1-10], in 28.9 Å² and 72 atoms; the film is strained by +1.5% and −3.4% in the plane and +1.0% along its normal", "values": {"work_of_separation_J_per_m2": 3.63, "shortest_distance_across_A": 2.48, "contact_potential_eV": 0.81}, "standard_errors": {}, "definitions": {"work_of_separation_J_per_m2": "The energy to part the interface into two relaxed slabs, with the film still strained.", "shortest_distance_across_A": "The shortest distance between an atom of the substrate and one of the film.", "contact_potential_eV": "The film's work function less the substrate's, on the bare faces that join."}, "search": ["the learned potential PET-MAD, with D3's dispersion, relaxed 32 placings of 2 pairs of endings, and has a work of separation of 4.70 J/m² for this one", "MnPd ends, before relaxing and in one cell of its face, in MnPd, MnPd at 2.0 Å", "Co₂B ends, before relaxing and in one cell of its face, in Co₂, Co at 1.2 Å, B₂ at 1.7 Å, Co at 2.3 Å", "MnPd's (110) is (100) on the fcc-like axes that are often used for it", "the potential has no spin, and was given V in place of Mn and Ni in place of Co", "in the search, magnetic MnPd kept its bulk's structure throughout", "in the search, ferromagnetic Co₂B kept its bulk's structure throughout"], "other_endings": ["in the same DFT with Co₂B ending in Co, B₂ at 0.6 Å, Co at 1.1 Å, Co₂ at 2.3 Å, which ranks 0.54 J/m² behind: contact potential +0.23 eV and work of separation 3.19 J/m², with a bare work function of 4.46 eV for Co₂B and B–Pd nearest across (its joined cell's furthest atom, of Co, moved 0.18 Å)"], "bonding": "shortest distance across 2.48 Å (Co–Mn, the film's atom first); contacts within 1.17 times their covalent radii and 0.7 Å of both atoms' shortest: Co–Mn 13.8 per nm² at 2.48–2.51 Å, Co–Pd 13.8 per nm² at 2.60–2.64 Å", "magnetism": ["bulk MnPd is antiferromagnetic, with 4.1 µB on Mn, which came lowest from 6 collinear starts in VASP's r²SCAN before it was relaxed, by 89 meV for each magnetic atom; longer and non-collinear orders weren't tried, and the real crystal's may differ", "in our DFT code's spheres, which differ from VASP's, its magnetic atoms nearest the interface have 3.9 to 4.0 µB on Mn, against 4.3 µB on Mn at the bare face; inside the slab they have 4.1 µB on Mn", "MnPd's cells are counted as magnetic ones, and its slab's moments needn't cancel", "with spins started as in the bulk, the joined cell has 43.7 µB, and its parts 44.3"], "moments_of_the_structures_atoms_bohr_magnetons": [-0.07, -4.31, 4.11, -0.02, 0.0, -4.1, 4.1, 0.01, 0.04, -4.06, 3.95, 0.12, -0.07, -4.31, 4.11, -0.02, 0.0, -4.1, 4.09, 0.01, 0.04, -4.07, 3.92, 0.12, 1.56, -0.07, -0.05, 1.3, 1.42, 1.4, 1.44, -0.07, -0.07, 1.41, 1.42, 1.41, 1.34, -0.07, -0.07, 1.43, 1.34, 1.33, 1.31, -0.07, -0.08, 1.62, 1.78, 1.77, 1.56, -0.07, -0.05, 1.31, 1.42, 1.4, 1.44, -0.07, -0.07, 1.41, 1.41, 1.41, 1.34, -0.07, -0.07, 1.43, 1.34, 1.34, 1.33, -0.07, -0.08, 1.62, 1.82, 1.83], "structure": {"cell_A": [[0.0, 4.019, 0.0], [-7.199, 0.0, 0.0], [0.0, 0.0, 38.4]], "symbols": "Pd Mn Mn Pd Pd Mn Mn Pd Pd Mn Mn Pd Pd Mn Mn Pd Pd Mn Mn Pd Pd Mn Mn Pd Co B B Co Co Co Co B B Co Co Co Co B B Co Co Co Co B B Co Co Co Co B B Co Co Co Co B B Co Co Co Co B B Co Co Co Co B B Co Co Co", "substrate_atoms": 24, "positions_from_the_learned_potential_A": [[-1.8, 0.0, 6.76], [-3.6, 2.01, 6.76], [-3.6, 0.0, 8.77], [-1.8, 2.01, 8.77], [-1.8, 0.0, 10.78], [-3.6, 2.01, 10.78], [-3.6, 0.0, 12.79], [-1.8, 2.01, 12.79], [-1.8, 0.0, 14.8], [-3.6, 2.01, 14.8], [-3.6, 0.0, 16.81], [-1.8, 2.01, 16.81], [-5.4, 0.0, 6.76], [0.0, 2.01, 6.76], [0.0, 0.0, 8.77], [-5.4, 2.01, 8.77], [-5.4, 0.0, 10.78], [0.0, 2.01, 10.78], [0.0, 0.0, 12.79], [-5.4, 2.01, 12.79], [-5.4, 0.0, 14.8], [0.0, 2.01, 14.8], [0.0, 0.0, 16.81], [-5.4, 2.01, 16.81], [-5.39, 1.01, 31.64], [-5.39, 3.02, 31.07], [-7.19, 2.01, 31.07], [-7.19, 0.0, 30.49], [-4.78, 4.01, 29.31], [-6.0, 2.02, 29.31], [-7.19, 0.0, 28.13], [-7.19, 2.01, 27.56], [-5.39, 3.02, 27.56], [-5.39, 1.01, 26.98], [-6.58, 3.01, 25.8], [-0.6, 1.02, 25.8], [-5.39, 1.01, 24.62], [-5.39, 3.02, 24.05], [-7.19, 2.01, 24.05], [-7.19, 0.0, 23.47], [-4.78, 4.01, 22.29], [-6.0, 2.02, 22.29], [-7.19, 0.0, 21.11], [-7.19, 2.01, 20.54], [-5.39, 3.02, 20.54], [-5.39, 1.01, 19.96], [-6.58, 3.01, 18.78], [-0.6, 1.02, 18.78], [-1.79, 3.02, 31.64], [-1.79, 1.01, 31.07], [-3.59, 0.0, 31.07], [-3.59, 2.01, 30.49], [-1.18, 2.0, 29.31], [-2.4, 0.01, 29.31], [-3.59, 2.01, 28.13], [-3.59, 0.0, 27.56], [-1.79, 1.01, 27.56], [-1.79, 3.02, 26.98], [-2.98, 1.0, 25.8], [-4.2, 3.03, 25.8], [-1.79, 3.02, 24.62], [-1.79, 1.01, 24.05], [-3.59, 0.0, 24.05], [-3.59, 2.01, 23.47], [-1.18, 2.0, 22.29], [-2.4, 0.01, 22.29], [-3.59, 2.01, 21.11], [-3.59, 0.0, 20.54], [-1.79, 1.01, 20.54], [-1.79, 3.02, 19.96], [-2.98, 1.0, 18.78], [-4.2, 3.03, 18.78]], "relaxed_positions_A": [[-1.8, 0.0, 6.76], [-3.6, 2.01, 6.76], [-3.6, 0.0, 8.77], [-1.8, 2.01, 8.77], [-1.8, 0.0, 10.78], [-3.6, 2.01, 10.78], [-3.6, 0.0, 12.8], [-1.8, 2.02, 12.79], [-1.79, 0.02, 14.77], [-3.6, 2.01, 14.85], [-3.6, 0.0, 16.74], [-1.81, 2.06, 16.88], [-5.4, 0.0, 6.76], [0.0, 2.01, 6.76], [0.0, 0.0, 8.77], [-5.4, 2.01, 8.77], [-5.4, 0.0, 10.78], [0.0, 2.01, 10.78], [-0.0, -0.0, 12.8], [-5.4, 2.0, 12.79], [-5.41, -0.02, 14.77], [-0.0, 2.01, 14.86], [-0.0, -0.0, 16.76], [-5.39, 1.96, 16.88], [-5.38, 1.01, 31.78], [-5.38, 3.02, 31.21], [-7.18, 2.01, 31.21], [-7.18, 0.0, 30.64], [-4.78, 4.01, 29.45], [-5.99, 2.02, 29.45], [-7.18, 0.0, 28.27], [-7.18, 2.01, 27.7], [-5.38, 3.02, 27.7], [-5.38, 1.01, 27.13], [-6.58, 3.0, 25.94], [-0.59, 1.02, 25.94], [-5.38, 1.01, 24.76], [-5.38, 3.02, 24.19], [-7.18, 2.01, 24.19], [-7.18, 0.0, 23.6], [-4.77, 4.02, 22.43], [-6.0, 2.01, 22.43], [-7.18, 0.0, 21.27], [-7.18, 2.01, 20.71], [-5.39, 3.0, 20.71], [-5.37, 0.99, 19.88], [-6.6, 3.02, 18.96], [-0.57, 1.01, 18.96], [-1.79, 3.02, 31.78], [-1.79, 1.01, 31.21], [-3.58, 0.0, 31.21], [-3.58, 2.01, 30.64], [-1.18, 2.0, 29.45], [-2.39, 0.01, 29.45], [-3.58, 2.01, 28.27], [-3.58, 0.0, 27.7], [-1.79, 1.01, 27.7], [-1.79, 3.02, 27.13], [-2.98, 1.0, 25.94], [-4.19, 3.03, 25.94], [-1.79, 3.02, 24.76], [-1.79, 1.01, 24.19], [-3.58, 0.0, 24.19], [-3.58, 2.01, 23.6], [-1.17, 2.01, 22.43], [-2.4, 0.0, 22.43], [-3.58, 2.01, 21.28], [-3.59, 0.0, 20.71], [-1.78, 1.02, 20.71], [-1.8, 3.03, 19.88], [-2.98, 1.01, 18.95], [-4.19, 3.0, 18.95]], "largest_force_eV_per_A": 0.046}, "run_times": ["structure search with the learned potential PET-MAD and D3 (72 atoms): 97 s on 16 vCPUs (AMD EPYC).", "r²SCAN+rVV10 relaxation of a slab in our DFT code, 5 runs (24 to 72 atoms): 123 to 1,276 s each on 16 vCPUs (AMD EPYC, Intel Xeon).", "r²SCAN+rVV10 single point of a slab in our DFT code, 5 runs (24 to 72 atoms): 37 to 1,265 s each on 16 vCPUs (AMD EPYC, Intel Xeon)."]}